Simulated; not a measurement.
{"series": "Core levels after a step on α-cristobalite SiO₂(101) with 4.9 single silanols per nm²: first Zr(NEtMe)₄ binds at O–H and loses NEtMe as HNEtMe; and in this step HY replaces the grafted group's NEtMe with Y, releasing HNEtMe", "what_changes": "the molecule HY", "about": "These values are gathered from the members' own records, and the series may have further members that aren't given here. A pair of members is compared in the methods that have both. The methods disagree on it if two put it in opposite orders, each by more than any stated margin, and it's otherwise too close to tell if one is within that margin. Signs are counted likewise. A percentage is null where the mean size is within the margin. Agreement between methods doesn't show that they're right.", "quantities": [{"quantity": "Zr 3d5/2 binding energy from the clean face's vacuum level, in eV", "methods_and_checks": ["Plane-wave PAW DFT in VASP 6.6.1, as the difference of total energies with and without a core hole, corrected on a surface for the hole's periodic images. Each functional takes the same structure, which r²SCAN+rVV10 in our DFT code relaxed, mostly from a learned potential's proposal. Each element's binding energies are tied to one measured line, so the functionals' agreement on their size shows little, and it's their changes between members that test them. The runs have a frozen core, and on our test molecules r²SCAN's 2p shifts of Al, Si, P and S were on average 6 to 7% larger than all-electron PySCF's, by up to 0.6 eV, and some metals' were off by as large a share or more. A small shift whose initial- and final-state parts nearly cancel can be off by a larger one. A member with unlike atoms of an element gives the sort that its note names. Unless the quantity names an element, that atom can be of another element from one member to the next, as the one that binds comes first. Outside metals each face has its own zero, its vacuum level, so a change of binding energy between faces includes that of their potentials, and spectra wouldn't show it as it stands. Members can differ in their site and coverage, and their own records have the known errors."], "members": [{"member": "H₂O", "note": "3d5/2 of Zr in C6H17N2OZr, bonded to 2 N and O, and to 2 O of the surface; its sort is unchecked against measurements", "r²SCAN": 186.31, "HSE06": 186.33, "PBEsol": 186.0}, {"member": "NH₃", "note": "3d5/2 of Zr in C6H18N3Zr, bonded to 3 N, and to 2 O of the surface; its sort is unchecked against measurements", "r²SCAN": 186.2, "HSE06": 186.2, "PBEsol": 185.89}], "agreement": {"margin": 0.1, "all methods": {"on_each_member's_sign": {"agree": 2, "disagree": 0}, "on_each_pair's_order": {"agree": 1, "disagree": 0}}, "HSE06 against r²SCAN": {"on_each_member's_sign": {"agree": 2, "disagree": 0}, "on_each_pair's_order": {"agree": 1, "disagree": 0}, "mean_difference": 0.01, "mean_absolute_difference_as_percent_of_the_mean_size": 0.0, "mean_absolute_difference_in_changes_between_members_as_percent_of_their_mean_size": 18.2}, "PBEsol against r²SCAN": {"on_each_member's_sign": {"agree": 2, "disagree": 0}, "on_each_pair's_order": {"agree": 1, "disagree": 0}, "mean_difference": -0.31, "mean_absolute_difference_as_percent_of_the_mean_size": 0.2, "mean_absolute_difference_in_changes_between_members_as_percent_of_their_mean_size": 0.0}}}, {"quantity": "N 1s binding energy from the clean face's vacuum level, in eV", "methods_and_checks": ["Plane-wave PAW DFT in VASP 6.6.1, as the difference of total energies with and without a core hole, corrected on a surface for the hole's periodic images. Each functional takes the same structure, which r²SCAN+rVV10 in our DFT code relaxed, mostly from a learned potential's proposal. Each element's binding energies are tied to one measured line, so the functionals' agreement on their size shows little, and it's their changes between members that test them. The runs have a frozen core, and on our test molecules r²SCAN's 2p shifts of Al, Si, P and S were on average 6 to 7% larger than all-electron PySCF's, by up to 0.6 eV, and some metals' were off by as large a share or more. A small shift whose initial- and final-state parts nearly cancel can be off by a larger one. A member with unlike atoms of an element gives the sort that its note names. Unless the quantity names an element, that atom can be of another element from one member to the next, as the one that binds comes first. Outside metals each face has its own zero, its vacuum level, so a change of binding energy between faces includes that of their potentials, and spectra wouldn't show it as it stands. Members can differ in their site and coverage, and their own records have the known errors."], "members": [{"member": "H₂O", "note": "1s of N in C6H17N2OZr, bonded to 2 C and Zr; its sort is unchecked against measurements", "r²SCAN": 402.74, "HSE06": 402.76, "PBEsol": 402.92}, {"member": "NH₃", "note": "1s of N in C6H18N3Zr, bonded to 2 H and Zr; its sort is unchecked against measurements", "r²SCAN": 403.34, "HSE06": 403.36, "PBEsol": 403.38}], "agreement": {"margin": 0.1, "all methods": {"on_each_member's_sign": {"agree": 2, "disagree": 0}, "on_each_pair's_order": {"agree": 1, "disagree": 0}}, "HSE06 against r²SCAN": {"on_each_member's_sign": {"agree": 2, "disagree": 0}, "on_each_pair's_order": {"agree": 1, "disagree": 0}, "mean_difference": 0.02, "mean_absolute_difference_as_percent_of_the_mean_size": 0.0, "mean_absolute_difference_in_changes_between_members_as_percent_of_their_mean_size": 0.0}, "PBEsol against r²SCAN": {"on_each_member's_sign": {"agree": 2, "disagree": 0}, "on_each_pair's_order": {"agree": 1, "disagree": 0}, "mean_difference": 0.11, "mean_absolute_difference_as_percent_of_the_mean_size": 0.0, "mean_absolute_difference_in_changes_between_members_as_percent_of_their_mean_size": 23.3}}}, {"quantity": "C 1s binding energy from the clean face's vacuum level, in eV", "methods_and_checks": ["Plane-wave PAW DFT in VASP 6.6.1, as the difference of total energies with and without a core hole, corrected on a surface for the hole's periodic images. Each functional takes the same structure, which r²SCAN+rVV10 in our DFT code relaxed, mostly from a learned potential's proposal. Each element's binding energies are tied to one measured line, so the functionals' agreement on their size shows little, and it's their changes between members that test them. The runs have a frozen core, and on our test molecules r²SCAN's 2p shifts of Al, Si, P and S were on average 6 to 7% larger than all-electron PySCF's, by up to 0.6 eV, and some metals' were off by as large a share or more. A small shift whose initial- and final-state parts nearly cancel can be off by a larger one. A member with unlike atoms of an element gives the sort that its note names. Unless the quantity names an element, that atom can be of another element from one member to the next, as the one that binds comes first. Outside metals each face has its own zero, its vacuum level, so a change of binding energy between faces includes that of their potentials, and spectra wouldn't show it as it stands. Members can differ in their site and coverage, and their own records have the known errors."], "members": [{"member": "H₂O", "note": "1s of C in C6H17N2OZr, bonded to 2 H, N and C; its sort is unchecked against measurements", "r²SCAN": 290.64, "HSE06": 290.67, "PBEsol": 290.64}, {"member": "NH₃", "note": "1s of C in C6H18N3Zr, bonded to 2 H, N and C; its sort is unchecked against measurements", "r²SCAN": 290.69, "HSE06": 290.73, "PBEsol": 290.7}], "agreement": {"margin": 0.1, "all methods": {"on_each_member's_sign": {"agree": 2, "disagree": 0}, "on_each_pair's_order": {"agree": 0, "disagree": 0, "too_close_to_tell": 1}}, "HSE06 against r²SCAN": {"on_each_member's_sign": {"agree": 2, "disagree": 0}, "on_each_pair's_order": {"agree": 0, "disagree": 0, "too_close_to_tell": 1}, "mean_difference": 0.035, "mean_absolute_difference_as_percent_of_the_mean_size": 0.0, "mean_absolute_difference_in_changes_between_members_as_percent_of_their_mean_size": null}, "PBEsol against r²SCAN": {"on_each_member's_sign": {"agree": 2, "disagree": 0}, "on_each_pair's_order": {"agree": 0, "disagree": 0, "too_close_to_tell": 1}, "mean_difference": 0.005, "mean_absolute_difference_as_percent_of_the_mean_size": 0.0, "mean_absolute_difference_in_changes_between_members_as_percent_of_their_mean_size": null}}}, {"quantity": "shift from the substrate's own line, of a surface atom that the species has changed, in eV", "methods_and_checks": ["Plane-wave PAW DFT in VASP 6.6.1, as the difference of total energies with and without a core hole, corrected on a surface for the hole's periodic images. Each functional takes the same structure, which r²SCAN+rVV10 in our DFT code relaxed, mostly from a learned potential's proposal. Each element's binding energies are tied to one measured line, so the functionals' agreement on their size shows little, and it's their changes between members that test them. The runs have a frozen core, and on our test molecules r²SCAN's 2p shifts of Al, Si, P and S were on average 6 to 7% larger than all-electron PySCF's, by up to 0.6 eV, and some metals' were off by as large a share or more. A small shift whose initial- and final-state parts nearly cancel can be off by a larger one. A member with unlike atoms of an element gives the sort that its note names. Unless the quantity names an element, that atom can be of another element from one member to the next, as the one that binds comes first. Outside metals each face has its own zero, its vacuum level, so a change of binding energy between faces includes that of their potentials, and spectra wouldn't show it as it stands. Members can differ in their site and coverage, and their own records have the known errors."], "members": [{"member": "H₂O", "note": "1s of surface O bonded to Si, and to Zr of the species; its sort is unchecked against measurements", "r²SCAN": -1.73, "HSE06": -1.72, "PBEsol": -1.66}, {"member": "NH₃", "note": "1s of surface O bonded to Si, and to Zr of the species; its sort is unchecked against measurements", "r²SCAN": -1.74, "HSE06": -1.73, "PBEsol": -1.67}], "agreement": {"margin": 0.1, "all methods": {"on_each_member's_sign": {"agree": 2, "disagree": 0}, "on_each_pair's_order": {"agree": 0, "disagree": 0, "too_close_to_tell": 1}}, "HSE06 against r²SCAN": {"on_each_member's_sign": {"agree": 2, "disagree": 0}, "on_each_pair's_order": {"agree": 0, "disagree": 0, "too_close_to_tell": 1}, "mean_difference": 0.01, "mean_absolute_difference_as_percent_of_the_mean_size": 0.6, "mean_absolute_difference_in_changes_between_members_as_percent_of_their_mean_size": null}, "PBEsol against r²SCAN": {"on_each_member's_sign": {"agree": 2, "disagree": 0}, "on_each_pair's_order": {"agree": 0, "disagree": 0, "too_close_to_tell": 1}, "mean_difference": 0.07, "mean_absolute_difference_as_percent_of_the_mean_size": 4.0, "mean_absolute_difference_in_changes_between_members_as_percent_of_their_mean_size": null}}}]}